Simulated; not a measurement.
{"formula": "V2Ni", "space_group": "Fmmm", "property": "relaxed structure and formation energy", "method": {"name": "r²SCAN", "program": "dft", "known_error": "On alloys and other crystals with few anions or none in our tests, it missed measured formation enthalpies by 0.05 eV per atom and volumes by 1.5% on average. Its competing phases and elements may have used any of our builds. Put on one zero, their energies agreed within 0.13 meV per atom in nine of ten, but about one magnetic run in fifty ended in another state."}, "notes": ["A learned potential took the relaxation's first steps, and DFT finished it. No distortion of lower symmetry was looked for, except any that an order of spins or orbitals brings, so the crystal may be unstable against one.", "The hull is built from a list of measured and predicted phases of these elements, in the same method. Most of those were relaxed by a learned potential and then loosely by DFT, which in a few left the potential's cell as it was.", "In our tests the cohesive energies of 22 transition metals missed by 0.4 eV per atom on average, and a compound carries its elements' errors in proportion.", "The states at the Fermi level are averaged over about 0.1 eV.", "The formation energy is relative to bcc V and ferromagnetic fcc Ni."], "structure": {"cell": {"a": 3.236, "b": 3.838, "c": 11.72}, "sites": [["V", "8i", 0, 0, 0.3386], ["Ni", "4a", 0, 0, 0]], "relaxed_in": "r²SCAN", "before_relaxation": {"source": "a calculated one from the Alexandria database", "space_group": "Fmmm", "cell": {"a": 3.259, "b": 3.874, "c": 11.811}, "sites": [["V", "8i", 0, 0, 0.3378], ["Ni", "4a", 0, 0, 0]]}}, "values": {"formation_energy_eV_per_atom": -0.136, "energy_above_hull_meV_per_atom": 46, "cohesive_energy_eV_per_atom": 4.8, "band_gap_eV": 0.0, "states_at_fermi_level_per_eV_per_atom": 0.93, "unenhanced_sommerfeld_coefficient_mJ_per_K2_per_mol_of_atoms": 2.18, "density_g_per_cm3": 7.33, "volume_Å3_per_atom": 12.13, "magnetic_order": "none", "dimensions_of_bonding": 3, "is_polar": false, "nearest_neighbours_Å": {"V–Ni": 2.49}, "neighbours": {"V": "4 Ni (2 at 2.49 and 2 at 2.70 Å) and 10 V (8 at 2.51 to 2.83 and 2 at 3.24 Å)", "Ni": "8 V (4 at 2.49 and 4 at 2.70 Å) and 4 Ni at 2.51 Å [cuboctahedron]"}, "lowest_mixture_of_other_formulas": [{"formula": "V3Ni2", "space_group": "P2/m", "share_of_atoms": 0.556, "formation_energy_eV_per_atom": -0.192, "structure_is_from": "the Materials Project"}, {"formula": "V3Ni", "space_group": "Pm-3n", "share_of_atoms": 0.444, "formation_energy_eV_per_atom": -0.17, "structure_is_from": "the Materials Project"}], "energy_above_that_mixture_meV_per_atom": 46}, "notes_on_the_results": {"notes": ["Another structure of this formula, one built by analogy with a form of Ta₂Ni, in space group I4/mcm, lies 59 meV per atom above the crystal.", "No lower state came from starting with parallel or opposed spins."]}, "run_times": {"relaxation_and_ground_state": ["The learned potential PET-OMat, first guess at the structure, which DFT may not use (3 atoms): 8 s on 4 vCPUs (Intel Xeon).", "r²SCAN single point, 10 runs: from 6 s (3 atoms, 1,152 k-points, light settings) to 20 s (6 atoms, 576 k-points, spin-polarised, light settings) on 4 vCPUs (Intel Xeon), summing to 2.1 min.", "r²SCAN relaxation (3 atoms, 1,125 k-points, 8 steps): 16 s on 4 vCPUs (Intel Xeon).", "r²SCAN relaxation (3 atoms, 6,561 k-points, 7 steps): 13 s on 16 vCPUs (AMD EPYC).", "r²SCAN single point with band energies (3 atoms, 1,152 k-points, bands at 1,003 k-points): 21 s on 4 vCPUs (Intel Xeon).", "Together these used 15 vCPU-minutes."]}}